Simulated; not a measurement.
{"formula": "RbMn3AlO8", "space_group": "Cm", "property": "refractive index and optical absorption", "method": {"name": "r²SCAN+U by independent particles, moved to HSE06's gap, without excitons, local fields, phonons or spin–orbit coupling", "program": "dft", "known_error": "We have no test on magnets, and in our tests on 54 other crystals with direct gaps over 1.2 eV, it missed the refractive index measured below the gap by 3% on average."}, "notes": ["In a magnet one shift for all transitions is crude, and those within an ion's own shell, which colour many such crystals, are missing.", "The onsets share the error of HSE06's gap. In our tests on 44 magnetic insulators of 3d metals, HSE06 missed the measured gap, mostly an edge of absorption, by 0.7 eV on average, and was usually too wide.", "The remaining notes are on the crystal's structure and ground state.", "In our tests on oxides, the gap in r²SCAN with a U missed measured ones by 0.5 eV on average, and was about as often too wide as too narrow.", "r²SCAN+U can choose the wrong magnetic order, or give one to a crystal that really has none."], "values": {"refractive_index_at_long_wavelengths": 2.32, "electronic_permittivity": 5.4, "refractive_index_at_589_nm": 2.46, "refractive_index_at_589_nm_by_polarisation": {"at 58° from a": 2.37, "at 13° from c": 2.46, "along b": 2.54}, "birefringence_at_long_wavelengths": 0.156, "birefringence_at_589_nm": 0.171, "abbe_number": 13, "onset_of_direct_absorption_at_1_per_μm_eV": 3.28, "onset_above_band_gap_eV": 0.02, "onset_of_direct_absorption_at_10_per_μm_eV": 3.69, "direct_absorption_at_589_nm_per_μm": 0, "efficiency_of_an_ideal_solar_cell_0.5_μm_thick_by_direct_absorption_percent": 2.2}, "structure": {"cell": {"a": 13.772, "b": 2.891, "c": 9.746, "beta": 134.85}, "sites": [["Rb", "2a", 0, 0, 0], ["Mn", "2a", 0.1591, 0, 0.8251], ["Mn", "2a", 0.3379, 0, 0.4829], ["Mn", "2a", 0.6681, 0, 0.5143], ["Al", "2a", 0.8519, 0, 0.1877], ["O", "2a", 0.0449, 0, 0.3766], ["O", "2a", 0.2989, 0, 0.6418], ["O", "2a", 0.336, 0, 0.2933], ["O", "2a", 0.346, 0, 0.0506], ["O", "2a", 0.6555, 0, 0.9484], ["O", "2a", 0.6695, 0, 0.7083], ["O", "2a", 0.7058, 0, 0.3582], ["O", "2a", 0.9602, 0, 0.6208]], "relaxed_in": "r²SCAN+U (U = 1.7 eV on Mn)", "starting_structure": "a guess, made by putting other elements into another crystal's structure, and relaxing or resizing it with learned potentials"}, "ground_state": {"method": "r²SCAN+U", "program": "dft", "energy_above_hull_meV_per_atom": 0, "magnetic_order": "antiferromagnetic"}, "notes_on_the_results": {"notes": ["Every transition is moved up by 1.12 eV, which makes the least direct gap 3.27 eV, as in HSE06. That is also its band gap, to within 0.02 eV.", "The transition across r²SCAN+U's least direct gap is weak: its Kane energy 2|p|²/m is 0.03 eV, as a mean over polarisations. The first transition at that point whose mean Kane energy is 1 eV or more lies 1.28 eV higher.", "Some polarisation reaches 1 per μm at 3.27 eV, and at 3.53 eV all of them do, a spread of 0.26 eV. The first polarisation lies along a and the last along b, 90° apart.", "Up to 10 eV, the mean ε₂, smoothed by 0.1 eV, has a peak of 8.0 at 5.0 eV."]}, "run_times": {"this_property": ["HSE06 single point with band energies (26 atoms, 40 k-points, bands at 6 k-points, spin-polarised): 79 s on 16 vCPUs (AMD EPYC).", "r²SCAN+U single point with independent-particle optics (26 atoms, 160 k-points, 201 bands, k·p interpolation between the k-points, spin-polarised): 3.9 min on 16 vCPUs (AMD EPYC).", "r²SCAN+U single point with independent-particle optics (26 atoms, 160 k-points, 1 k-point for the optics, 65 empty bands, spin-polarised): 3.2 min on 16 vCPUs (Intel Xeon).", "Together these used 2.3 vCPU-hours."]}}